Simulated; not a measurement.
{"formula": "YFeO3", "space_group": "Pnma", "property": "the optical frequencies, with the atoms that move in each", "method": {"name": "lattice dynamics at Γ, starting from the crystal as relaxed in vdW-DF3-opt2", "program": "VASP 6.6.1", "run_in": "vdW-DF3-opt2", "as_run": ["VASP calculated the vibrations at Γ from displacements in vdW-DF3-opt2, for the relaxed crystal, in its magnetic order."], "in_general": "The harmonic frequencies at the zone centre of the primitive cell are calculated in the ground state's own method and magnetic order, for a metal or an insulator. They leave out the longitudinal shift, anharmonicity and the rest of the zone, so they can't show that a crystal is stable. Against 15 or more crystals' measurements, r²SCAN's and HSE06's highest frequency was typically 2 or 3% off, more if soft. Our DFT code gives the force constants, or VASP the forces on displaced atoms, from which our own scripts take them. The scripts impose the crystal's symmetry and the acoustic sum rule, and find the modes."}, "notes": ["VASP calculated the vibrations at Γ from displacements in vdW-DF3-opt2, for the relaxed crystal, in its magnetic order."], "structure": {"cell": {"a": 5.625, "b": 7.556, "c": 5.245}, "sites": [["Y", "4c", 0.0725, 0.25, 0.4806], ["Fe", "4a", 0, 0, 0], ["O", "4c", 0.4598, 0.25, 0.6125], ["O", "8d", 0.1936, 0.5572, 0.691]], "relaxed_in": "vdW-DF3-opt2", "starting_structure": "a measured one from the Crystallography Open Database"}, "values": {"lowest_optical_vibration_at_Γ_in_cm⁻¹": 86, "highest_vibration_at_Γ_without_the_longitudinal_shift_in_cm⁻¹": 557}, "notes_on_the_results": {"notes": ["Optical vibrations at Γ in cm⁻¹, each with the element that has the largest share of its kinetic energy: 86 (59% Y), 102 (60% Y), 114 (56% Y), 140 (94% Y), 144 (90% Fe), 147 (94% Y), 151 (73% O), 153 (62% Fe), 160 (91% Y), 171 (71% Y), 174 (83% Fe), 174 (79% Y), 176 (70% Fe), 192 (43% Y), 200 (52% O), 200 (52% O), 210 (95% Y), 212 (83% Fe), 225 (52% O), 260 (71% Fe), 263 (81% O), 267 (79% O), 274 (87% Fe), 276 (73% Fe), 282 (64% Fe), 296 (65% O), 306 (95% O), 308 (91% O), 323 (89% O), 323 (98% O), 328 (41% Fe), 330 (88% O), 333 (99% O), 342 (82% O), 344 (62% Fe), 345 (96% O), 349 (100% O), 359 (100% O), 378 (96% O), 382 (85% O), 409 (89% O), 423 (96% O), 453 (100% O), 463 (95% O), 464 (98% O), 479 (98% O), 481 (99% O), 493 (99% O), 497 (98% O), 498 (94% O), 510 (98% O), 514 (89% O), 517 (100% O), 522 (96% O), 524 (97% O), 532 (100% O), 557 (100% O). In a polar crystal these are the transverse frequencies.", "Each element's frequency in cm⁻¹, if one of its atoms moved in every primitive cell, all in step, with the other atoms held, as a root mean square over sites and directions: Y 191, Fe 235 and O 398. The root mean square of all the frequencies at Γ, with the three acoustic ones as zero, is 337 cm⁻¹."]}, "run_times": {"this_calculation": ["VASP, vdW-DF3-opt2 forces in one displaced cell for Γ phonons, 20 runs (20 atoms, 180 k-points, spin-polarised): 16 to 56 min each on 16 vCPUs, summing to 8.4 h."]}}